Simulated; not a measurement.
{"series": "on bare monoclinic HfO₂(-111): a precursor of Al dissociates at its bond to Me", "what_changes": "the rest of the precursor", "about": "These values are gathered from the members' own records, and the series may have further members that aren't given here. A pair of members is compared in the methods that have both. The methods disagree on it if two put it in opposite orders, each by more than any stated margin, and it's otherwise too close to tell if one is within that margin. Signs are counted likewise. A percentage is null where the mean size is within the margin. Agreement between methods doesn't show that they're right.", "quantities": [{"quantity": "the barrier from the lowest earlier minimum on the surface to the saddle, in eV", "methods_and_checks": ["Plane-wave PAW DFT on slabs in VASP 6.6.1, with no zero-point terms. A learned potential proposed the structures, r²SCAN+rVV10 converged them, and any other method is a single point on those. This sort of step missed our check against measurements. Against 2 measured activation energies of water's and methanol's sticking on Si(001), with zero-point terms added, r²SCAN+rVV10 was off by 0.45 eV on average (123% of their mean size), and too low in each. On the same structures the error was 0.27 eV (74%) in HSE06-D3(BJ), 0.33 eV (92%) in rev-vdW-DF2, 0.15 eV (40%) in RPBE. An apparent activation energy of sticking is only a rough measure of the saddle's energy from the gas. No precursor was checked. These checks, and any counts of repeated searches, are from calculations in our DFT code, another code. On our DFT code's structures for 81 cases, VASP's barriers and energies differed from that code's by a mean 0.016 eV in r²SCAN+rVV10 (1.4% of their mean size), by 0.009 eV or less in HSE06-D3(BJ) and RPBE (under 1%), and by 0.031 eV in rev-vdW-DF2 (3%). In the 38 quickest of 64 cases that were repeated whole, r²SCAN+rVV10's values differed by a median 0.013 eV (1%). But three of those searches ended with another path or site, and had values up to fourfold, or 1.5 eV, apart. RPBE has no dispersion term, so can put a state that dispersion binds, as it does a large adsorbed molecule, far too high. The methods' agreement is therefore also counted without it."], "members": [{"member": "AlMe₂(OiPr) monomer", "note": "Its own record lists a doubt.", "r²SCAN+rVV10": 0.61, "HSE06-D3(BJ)": 0.58, "rev-vdW-DF2": 0.62, "RPBE": 0.83}, {"member": "AlMe₂Cl monomer", "note": "Its own record lists a doubt.", "r²SCAN+rVV10": 0.74, "HSE06-D3(BJ)": 0.74, "rev-vdW-DF2": 0.7, "RPBE": 0.87}, {"member": "AlMe₃ monomer", "r²SCAN+rVV10": 0.55, "HSE06-D3(BJ)": 0.53, "rev-vdW-DF2": 0.56, "RPBE": 0.78}], "agreement": {"margin": 0.03, "all methods but RPBE": {"on_each_member's_sign": {"agree": 3, "disagree": 0}, "on_each_pair's_order": {"agree": 3, "disagree": 0}}, "all methods": {"on_each_member's_sign": {"agree": 3, "disagree": 0}, "on_each_pair's_order": {"agree": 3, "disagree": 0}}, "HSE06-D3(BJ) against r²SCAN+rVV10": {"on_each_member's_sign": {"agree": 3, "disagree": 0}, "on_each_pair's_order": {"agree": 3, "disagree": 0}, "mean_difference": -0.0167, "mean_absolute_difference_as_percent_of_the_mean_size": 2.6, "mean_absolute_difference_in_changes_between_members_as_percent_of_their_mean_size": 15.8}, "rev-vdW-DF2 against r²SCAN+rVV10": {"on_each_member's_sign": {"agree": 3, "disagree": 0}, "on_each_pair's_order": {"agree": 3, "disagree": 0}, "mean_difference": -0.00667, "mean_absolute_difference_as_percent_of_the_mean_size": 3.2, "mean_absolute_difference_in_changes_between_members_as_percent_of_their_mean_size": 26.3}, "RPBE against r²SCAN+rVV10": {"on_each_member's_sign": {"agree": 3, "disagree": 0}, "on_each_pair's_order": {"agree": 3, "disagree": 0}, "mean_difference": 0.193, "mean_absolute_difference_as_percent_of_the_mean_size": 30.5, "mean_absolute_difference_in_changes_between_members_as_percent_of_their_mean_size": 52.6}}}, {"quantity": "the largest rise on the whole way from the reactants to the products, any desorption included, in eV", "methods_and_checks": ["Plane-wave PAW DFT on slabs in VASP 6.6.1, with no zero-point terms. A learned potential proposed the structures, r²SCAN+rVV10 converged them, and any other method is a single point on those. This sort of step missed our check against measurements. Against 2 measured activation energies of water's and methanol's sticking on Si(001), with zero-point terms added, r²SCAN+rVV10 was off by 0.45 eV on average (123% of their mean size), and too low in each. On the same structures the error was 0.27 eV (74%) in HSE06-D3(BJ), 0.33 eV (92%) in rev-vdW-DF2, 0.15 eV (40%) in RPBE. An apparent activation energy of sticking is only a rough measure of the saddle's energy from the gas. No precursor was checked. These checks, and any counts of repeated searches, are from calculations in our DFT code, another code. On our DFT code's structures for 81 cases, VASP's barriers and energies differed from that code's by a mean 0.016 eV in r²SCAN+rVV10 (1.4% of their mean size), by 0.009 eV or less in HSE06-D3(BJ) and RPBE (under 1%), and by 0.031 eV in rev-vdW-DF2 (3%). In the 38 quickest of 64 cases that were repeated whole, r²SCAN+rVV10's values differed by a median 0.013 eV (1%). But three of those searches ended with another path or site, and had values up to fourfold, or 1.5 eV, apart. RPBE has no dispersion term, so can put a state that dispersion binds, as it does a large adsorbed molecule, far too high. The methods' agreement is therefore also counted without it."], "members": [{"member": "AlMe₂(OiPr) monomer", "note": "Its own record lists a doubt.", "r²SCAN+rVV10": 0.61, "HSE06-D3(BJ)": 0.58, "rev-vdW-DF2": 0.62, "RPBE": 0.83}, {"member": "AlMe₂Cl monomer", "note": "Its own record lists a doubt.", "r²SCAN+rVV10": 0.74, "HSE06-D3(BJ)": 0.74, "rev-vdW-DF2": 0.7, "RPBE": 0.87}, {"member": "AlMe₃ monomer", "r²SCAN+rVV10": 0.55, "HSE06-D3(BJ)": 0.53, "rev-vdW-DF2": 0.56, "RPBE": 0.78}], "agreement": {"margin": 0.03, "all methods but RPBE": {"on_each_member's_sign": {"agree": 3, "disagree": 0}, "on_each_pair's_order": {"agree": 3, "disagree": 0}}, "all methods": {"on_each_member's_sign": {"agree": 3, "disagree": 0}, "on_each_pair's_order": {"agree": 3, "disagree": 0}}, "HSE06-D3(BJ) against r²SCAN+rVV10": {"on_each_member's_sign": {"agree": 3, "disagree": 0}, "on_each_pair's_order": {"agree": 3, "disagree": 0}, "mean_difference": -0.0167, "mean_absolute_difference_as_percent_of_the_mean_size": 2.6, "mean_absolute_difference_in_changes_between_members_as_percent_of_their_mean_size": 15.8}, "rev-vdW-DF2 against r²SCAN+rVV10": {"on_each_member's_sign": {"agree": 3, "disagree": 0}, "on_each_pair's_order": {"agree": 3, "disagree": 0}, "mean_difference": -0.00667, "mean_absolute_difference_as_percent_of_the_mean_size": 3.2, "mean_absolute_difference_in_changes_between_members_as_percent_of_their_mean_size": 26.3}, "RPBE against r²SCAN+rVV10": {"on_each_member's_sign": {"agree": 3, "disagree": 0}, "on_each_pair's_order": {"agree": 3, "disagree": 0}, "mean_difference": 0.193, "mean_absolute_difference_as_percent_of_the_mean_size": 30.5, "mean_absolute_difference_in_changes_between_members_as_percent_of_their_mean_size": 52.6}}}, {"quantity": "the saddle's energy from the gas, in eV", "methods_and_checks": ["Plane-wave PAW DFT on slabs in VASP 6.6.1, with no zero-point terms. A learned potential proposed the structures, r²SCAN+rVV10 converged them, and any other method is a single point on those. This sort of step missed our check against measurements. Against 2 measured activation energies of water's and methanol's sticking on Si(001), with zero-point terms added, r²SCAN+rVV10 was off by 0.45 eV on average (123% of their mean size), and too low in each. On the same structures the error was 0.27 eV (74%) in HSE06-D3(BJ), 0.33 eV (92%) in rev-vdW-DF2, 0.15 eV (40%) in RPBE. An apparent activation energy of sticking is only a rough measure of the saddle's energy from the gas. No precursor was checked. These checks, and any counts of repeated searches, are from calculations in our DFT code, another code. On our DFT code's structures for 81 cases, VASP's barriers and energies differed from that code's by a mean 0.016 eV in r²SCAN+rVV10 (1.4% of their mean size), by 0.009 eV or less in HSE06-D3(BJ) and RPBE (under 1%), and by 0.031 eV in rev-vdW-DF2 (3%). In the 38 quickest of 64 cases that were repeated whole, r²SCAN+rVV10's values differed by a median 0.013 eV (1%). But three of those searches ended with another path or site, and had values up to fourfold, or 1.5 eV, apart. RPBE has no dispersion term, so can put a state that dispersion binds, as it does a large adsorbed molecule, far too high. The methods' agreement is therefore also counted without it."], "members": [{"member": "AlMe₂(OiPr) monomer", "note": "Its own record lists a doubt.", "r²SCAN+rVV10": -2.89, "HSE06-D3(BJ)": -3.0, "rev-vdW-DF2": -2.43, "RPBE": -0.64}, {"member": "AlMe₂Cl monomer", "note": "Its own record lists a doubt.", "r²SCAN+rVV10": -2.23, "HSE06-D3(BJ)": -2.32, "rev-vdW-DF2": -1.88, "RPBE": -0.46}, {"member": "AlMe₃ monomer", "r²SCAN+rVV10": -1.88, "HSE06-D3(BJ)": -1.96, "rev-vdW-DF2": -1.49, "RPBE": -0.08}], "agreement": {"margin": 0.03, "all methods but RPBE": {"on_each_member's_sign": {"agree": 3, "disagree": 0}, "on_each_pair's_order": {"agree": 3, "disagree": 0}}, "all methods": {"on_each_member's_sign": {"agree": 3, "disagree": 0}, "on_each_pair's_order": {"agree": 3, "disagree": 0}}, "HSE06-D3(BJ) against r²SCAN+rVV10": {"on_each_member's_sign": {"agree": 3, "disagree": 0}, "on_each_pair's_order": {"agree": 3, "disagree": 0}, "mean_difference": -0.0933, "mean_absolute_difference_as_percent_of_the_mean_size": 4.0, "mean_absolute_difference_in_changes_between_members_as_percent_of_their_mean_size": 3.0}, "rev-vdW-DF2 against r²SCAN+rVV10": {"on_each_member's_sign": {"agree": 3, "disagree": 0}, "on_each_pair's_order": {"agree": 3, "disagree": 0}, "mean_difference": 0.4, "mean_absolute_difference_as_percent_of_the_mean_size": 17.1, "mean_absolute_difference_in_changes_between_members_as_percent_of_their_mean_size": 10.9}, "RPBE against r²SCAN+rVV10": {"on_each_member's_sign": {"agree": 3, "disagree": 0}, "on_each_pair's_order": {"agree": 3, "disagree": 0}, "mean_difference": 1.94, "mean_absolute_difference_as_percent_of_the_mean_size": 83.1, "mean_absolute_difference_in_changes_between_members_as_percent_of_their_mean_size": 47.5}}}, {"quantity": "the adsorption energy, in eV", "methods_and_checks": ["Plane-wave PAW DFT on slabs in VASP 6.6.1, with no zero-point terms. A learned potential proposed the structures, r²SCAN+rVV10 converged them, and any other method is a single point on those. This sort of step missed our check against measurements. Against 2 measured activation energies of water's and methanol's sticking on Si(001), with zero-point terms added, r²SCAN+rVV10 was off by 0.45 eV on average (123% of their mean size), and too low in each. On the same structures the error was 0.27 eV (74%) in HSE06-D3(BJ), 0.33 eV (92%) in rev-vdW-DF2, 0.15 eV (40%) in RPBE. An apparent activation energy of sticking is only a rough measure of the saddle's energy from the gas. No precursor was checked. These checks, and any counts of repeated searches, are from calculations in our DFT code, another code. On our DFT code's structures for 81 cases, VASP's barriers and energies differed from that code's by a mean 0.016 eV in r²SCAN+rVV10 (1.4% of their mean size), by 0.009 eV or less in HSE06-D3(BJ) and RPBE (under 1%), and by 0.031 eV in rev-vdW-DF2 (3%). In the 38 quickest of 64 cases that were repeated whole, r²SCAN+rVV10's values differed by a median 0.013 eV (1%). But three of those searches ended with another path or site, and had values up to fourfold, or 1.5 eV, apart. RPBE has no dispersion term, so can put a state that dispersion binds, as it does a large adsorbed molecule, far too high. The methods' agreement is therefore also counted without it."], "members": [{"member": "AlMe₂(OiPr) monomer", "note": "Its own record lists a doubt.", "r²SCAN+rVV10": -3.5, "HSE06-D3(BJ)": -3.58, "rev-vdW-DF2": -3.05, "RPBE": -1.46}, {"member": "AlMe₂Cl monomer", "note": "Its own record lists a doubt.", "r²SCAN+rVV10": -2.98, "HSE06-D3(BJ)": -3.06, "rev-vdW-DF2": -2.58, "RPBE": -1.33}, {"member": "AlMe₃ monomer", "r²SCAN+rVV10": -2.43, "HSE06-D3(BJ)": -2.49, "rev-vdW-DF2": -2.05, "RPBE": -0.86}], "agreement": {"margin": 0.03, "all methods but RPBE": {"on_each_member's_sign": {"agree": 3, "disagree": 0}, "on_each_pair's_order": {"agree": 3, "disagree": 0}}, "all methods": {"on_each_member's_sign": {"agree": 3, "disagree": 0}, "on_each_pair's_order": {"agree": 3, "disagree": 0}}, "HSE06-D3(BJ) against r²SCAN+rVV10": {"on_each_member's_sign": {"agree": 3, "disagree": 0}, "on_each_pair's_order": {"agree": 3, "disagree": 0}, "mean_difference": -0.0733, "mean_absolute_difference_as_percent_of_the_mean_size": 2.5, "mean_absolute_difference_in_changes_between_members_as_percent_of_their_mean_size": 1.9}, "rev-vdW-DF2 against r²SCAN+rVV10": {"on_each_member's_sign": {"agree": 3, "disagree": 0}, "on_each_pair's_order": {"agree": 3, "disagree": 0}, "mean_difference": 0.41, "mean_absolute_difference_as_percent_of_the_mean_size": 13.8, "mean_absolute_difference_in_changes_between_members_as_percent_of_their_mean_size": 6.5}, "RPBE against r²SCAN+rVV10": {"on_each_member's_sign": {"agree": 3, "disagree": 0}, "on_each_pair's_order": {"agree": 3, "disagree": 0}, "mean_difference": 1.75, "mean_absolute_difference_as_percent_of_the_mean_size": 59.0, "mean_absolute_difference_in_changes_between_members_as_percent_of_their_mean_size": 43.9}}}, {"quantity": "the reaction energy, in eV", "methods_and_checks": ["Plane-wave PAW DFT on slabs in VASP 6.6.1, with no zero-point terms. A learned potential proposed the structures, r²SCAN+rVV10 converged them, and any other method is a single point on those. This sort of step missed our check against measurements. Against 2 measured activation energies of water's and methanol's sticking on Si(001), with zero-point terms added, r²SCAN+rVV10 was off by 0.45 eV on average (123% of their mean size), and too low in each. On the same structures the error was 0.27 eV (74%) in HSE06-D3(BJ), 0.33 eV (92%) in rev-vdW-DF2, 0.15 eV (40%) in RPBE. An apparent activation energy of sticking is only a rough measure of the saddle's energy from the gas. No precursor was checked. These checks, and any counts of repeated searches, are from calculations in our DFT code, another code. On our DFT code's structures for 81 cases, VASP's barriers and energies differed from that code's by a mean 0.016 eV in r²SCAN+rVV10 (1.4% of their mean size), by 0.009 eV or less in HSE06-D3(BJ) and RPBE (under 1%), and by 0.031 eV in rev-vdW-DF2 (3%). In the 38 quickest of 64 cases that were repeated whole, r²SCAN+rVV10's values differed by a median 0.013 eV (1%). But three of those searches ended with another path or site, and had values up to fourfold, or 1.5 eV, apart. RPBE has no dispersion term, so can put a state that dispersion binds, as it does a large adsorbed molecule, far too high. The methods' agreement is therefore also counted without it."], "members": [{"member": "AlMe₂(OiPr) monomer", "note": "Its own record lists a doubt.", "r²SCAN+rVV10": -3.19, "HSE06-D3(BJ)": -3.32, "rev-vdW-DF2": -2.67, "RPBE": -0.87}, {"member": "AlMe₂Cl monomer", "note": "Its own record lists a doubt.", "r²SCAN+rVV10": -2.57, "HSE06-D3(BJ)": -2.68, "rev-vdW-DF2": -2.18, "RPBE": -0.89}, {"member": "AlMe₃ monomer", "r²SCAN+rVV10": -2.22, "HSE06-D3(BJ)": -2.32, "rev-vdW-DF2": -1.78, "RPBE": -0.31}], "agreement": {"margin": 0.03, "all methods but RPBE": {"on_each_member's_sign": {"agree": 3, "disagree": 0}, "on_each_pair's_order": {"agree": 3, "disagree": 0}}, "all methods": {"on_each_member's_sign": {"agree": 3, "disagree": 0}, "on_each_pair's_order": {"agree": 2, "disagree": 0, "too_close_to_tell": 1}}, "HSE06-D3(BJ) against r²SCAN+rVV10": {"on_each_member's_sign": {"agree": 3, "disagree": 0}, "on_each_pair's_order": {"agree": 3, "disagree": 0}, "mean_difference": -0.113, "mean_absolute_difference_as_percent_of_the_mean_size": 4.3, "mean_absolute_difference_in_changes_between_members_as_percent_of_their_mean_size": 3.1}, "rev-vdW-DF2 against r²SCAN+rVV10": {"on_each_member's_sign": {"agree": 3, "disagree": 0}, "on_each_pair's_order": {"agree": 3, "disagree": 0}, "mean_difference": 0.45, "mean_absolute_difference_as_percent_of_the_mean_size": 16.9, "mean_absolute_difference_in_changes_between_members_as_percent_of_their_mean_size": 13.4}, "RPBE against r²SCAN+rVV10": {"on_each_member's_sign": {"agree": 3, "disagree": 0}, "on_each_pair's_order": {"agree": 2, "disagree": 0, "too_close_to_tell": 1}, "mean_difference": 1.97, "mean_absolute_difference_as_percent_of_the_mean_size": 74.1, "mean_absolute_difference_in_changes_between_members_as_percent_of_their_mean_size": 66.0}}}]}